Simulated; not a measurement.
{"formula": "W8Mo", "space_group": "I4/mmm", "property": "relaxed structure and formation energy", "method": {"name": "r²SCAN", "program": "dft", "known_error": "On alloys and other crystals with few anions or none in our tests, it missed measured formation enthalpies by 0.05 eV per atom and volumes by 1.5% on average. Its competing phases and elements may have used one too. Put on one zero, their energies agreed within 0.13 meV per atom in nine of ten, but about one magnetic run in fifty ended in another state."}, "notes": ["A learned potential took the relaxation's first steps, and DFT finished it. No distortion of lower symmetry was looked for, except any that an order of spins or orbitals brings, so the crystal may be unstable against one.", "The values with spin–orbit coupling rest on a further run, with no atom moved. All the others leave it out.", "The hull is built from a list of measured and predicted phases of these elements, in the same method. Most of those were relaxed by a learned potential and then loosely by DFT, which in a few left the potential's cell as it was.", "In our tests the cohesive energies of 22 transition metals missed by 0.4 eV per atom on average, and a compound carries its elements' errors in proportion.", "The states at the Fermi level are averaged over about 0.1 eV.", "A label such as W1 counts that element's sites, in the structure's order.", "The formation energy is relative to bcc W and bcc Mo.", "Our list of phases has no other structure of this formula, so none was compared."], "values": {"formation_energy_eV_per_atom": 0.006, "energy_above_hull_meV_per_atom": 8, "cohesive_energy_eV_per_atom": 7.7, "band_gap_eV": 0.0, "states_at_fermi_level_per_eV_per_atom": 0.39, "unenhanced_sommerfeld_coefficient_mJ_per_K2_per_mol_of_atoms": 0.92, "density_g_per_cm3": 18.19, "volume_Å3_per_atom": 15.89, "magnetic_order": "none", "formation_energy_with_spin_orbit_eV_per_atom": 0.011, "band_gap_with_spin_orbit_eV": 0.0, "states_at_fermi_level_with_spin_orbit_per_eV_per_atom": 0.36, "dimensions_of_bonding": 3, "is_polar": false, "nearest_neighbours_Å": {"W–Mo": 2.74, "W–W": 2.74}, "neighbours": {"W1": "2 Mo at 2.74 Å and 12 W (6 at 2.74 and 6 at 3.17 Å)", "W2": "13 W (8 at 2.74 and 5 at 3.17 Å) and 1 Mo at 3.17 Å", "Mo": "12 W (8 at 2.74 and 4 at 3.17 Å) and 2 Mo at 3.17 Å"}, "lowest_mixture_of_other_formulas": [{"formula": "W7Mo", "space_group": "R-3m", "share_of_atoms": 0.889, "formation_energy_eV_per_atom": -0.003, "structure_is_from": "Alexandria"}, {"formula": "W", "share_of_atoms": 0.111}], "energy_above_that_mixture_meV_per_atom": 8}, "structure": {"cell": {"a": 9.503, "c": 3.167}, "sites": [["W", "8h", 0.3334, 0.3334, 0], ["W", "8i", 0.3333, 0, 0], ["Mo", "2a", 0, 0, 0]], "relaxed_in": "r²SCAN", "before_relaxation": {"source": "a calculated one from the Alexandria database", "space_group": "I4/mmm", "cell": {"a": 9.55, "c": 3.183}, "sites": [["W", "8h", 0.3335, 0.3335, 0], ["W", "8i", 0.3332, 0, 0], ["Mo", "2a", 0, 0, 0]]}}, "notes_on_the_results": {"notes": ["The relaxed crystal is itself among the listed phases, one from Alexandria.", "No lower state came from starting with parallel spins."]}, "run_times": {"relaxation_and_ground_state": ["The learned potential PET-MAD, first guess at the structure, which DFT may not use (9 atoms): 13 s on 4 vCPUs (AMD EPYC).", "r²SCAN single point, 5 runs (9 atoms): from 7 s (81 k-points, spin-polarised) to 15 s (648 k-points) on 4 vCPUs (AMD EPYC), summing to 56 s.", "r²SCAN relaxation (9 atoms, 375 k-points, 5 steps): 7 s on 16 vCPUs (AMD EPYC).", "r²SCAN single point with band energies (9 atoms, 375 k-points, bands at 159 k-points): 6 s on 16 vCPUs (AMD EPYC).", "r²SCAN single point with density of states (9 atoms, 135 k-points, 1,080-point k-mesh for the density of states): 14 s on 4 vCPUs (AMD EPYC).", "r²SCAN+SOC single point with density of states (9 atoms, 135 k-points, 1,080-point k-mesh for the density of states): 22 s on 16 vCPUs (AMD EPYC).", "Together these used 15 vCPU-minutes."]}}